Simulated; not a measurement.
{"formula": "Ca3C3Se", "space_group": "P3m1", "property": "effective masses", "method": {"name": "r²SCAN without spin–orbit coupling or phonons, as the bare bands' conductivity masses, averaged over each edge's carriers at 300 K", "program": "The DFT code and BoltzTraP2 26.3.1", "known_error": "We have no test on bands as narrow as its holes', whose masses depend strongly on the functional, and whose real carriers often hop as small polarons, while in our tests the electrons' masses of 12 semiconductors were 8% off HSE06's."}, "notes": ["A carrier's mass is the harmonic mean over directions.", "The distance to the next band is the least at one k-point, among the states within 0.1 eV of the edge.", "The remaining notes are on the crystal's structure and ground state.", "The gap in r²SCAN is typically 20 to 30% too narrow, by our tests."], "caution": "The crystal's structure or ground state is in some doubt; see the notes after the results.", "structure": {"cell": {"a": 4.184, "c": 9.563}, "sites": [["Ca", "1a", 0, 0, 0], ["Ca", "1b", "1/3", "2/3", 0.3225], ["Ca", "1c", "2/3", "1/3", 0.6434], ["C", "1a", 0, 0, 0.2444], ["C", "1a", 0, 0, 0.3839], ["C", "1a", 0, 0, 0.5218], ["Se", "1b", "1/3", "2/3", 0.8465]], "relaxed_in": "r²SCAN", "starting_structure": "a calculated one from the Open Quantum Materials Database"}, "values": {"electron_mass_mₑ": 1.4, "electron_masses_by_direction_mₑ": {"in the ab plane": 1.4, "along c": 1.4}, "electron_density_of_states_mass_mₑ": 3.6, "effective_density_of_conduction_states_at_300_K_per_cm3": 1.7e+20, "conduction_bottom_at": "M", "distance_to_the_next_conduction_band_eV": 0.56, "hole_mass_mₑ": 4.0, "hole_masses_by_direction_mₑ": {"in the ab plane": 2.9, "along c": 15}, "hole_density_of_states_mass_mₑ": 5.9, "effective_density_of_valence_states_at_300_K_per_cm3": 3.6e+20, "valence_top_at": "Γ", "distance_to_the_next_valence_band_eV": 0.0}, "ground_state": {"method": "r²SCAN", "program": "dft", "energy_above_hull_meV_per_atom": 133, "magnetic_order": "none"}, "notes_on_the_results": {"notes": ["Two bands meet at the valence top, to within 5 meV.", "The remaining notes are on the crystal's structure and ground state.", "The crystal's relaxation began in space group Cm with 7 atoms in the primitive cell, and ended within 0.03 Å of the higher symmetry of space group P3m1.", "Another structure of this formula, one from OQMD in space group P-6m2, lies 39 meV per atom below the crystal."]}, "run_times": {"this_property": ["r²SCAN single point with band energies (7 atoms, 72 k-points, bands at 105 k-points): 17 s on 4 vCPUs (AMD EPYC).", "r²SCAN single point with band energies, 4 runs (7 atoms, 72 k-points): from 7 s (bands at 273 k-points) to 10 s (bands at 320 k-points) on 16 vCPUs (AMD EPYC), summing to 33 s.", "BoltzTraP2, band interpolation and Boltzmann transport (7 atoms, 3 bands, 642 irreducible k-points): 10 s on 4 vCPUs (AMD EPYC).", "Together these used 11 vCPU-minutes."]}}